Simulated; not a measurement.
{"formula": "BiCuHfS4", "space_group": "Imma", "property": "relaxed structure and formation energy", "method": {"name": "r²SCAN", "program": "dft", "known_error": "On compounds other than oxides and halides in our tests, it missed measured formation enthalpies by 0.06 eV per atom and volumes by 1.6% on average. Its competing phases and elements may have used any of our builds. Put on one zero, their energies agreed within 0.13 meV per atom in nine of ten, but about one magnetic run in fifty ended in another state."}, "notes": ["A learned potential took the relaxation's first steps, and DFT finished it. No distortion of lower symmetry was looked for, except any that an order of spins or orbitals brings, so the crystal may be unstable against one.", "The values with spin–orbit coupling rest on a further run, with no atom moved. All the others leave it out. In our tests on four compounds of Pb, formation energies lay 0.12 eV per atom below measured enthalpies on average without the coupling, and 0.03 below with it.", "The hull is built from a list of measured and predicted phases of these elements, in the same method. Most of those were relaxed by a learned potential and then loosely by DFT, which in a few left the potential's cell as it was.", "In our tests the cohesive energies of 22 transition metals missed by 0.4 eV per atom on average, and a compound carries its elements' errors in proportion.", "Without spin–orbit coupling, which lowers free atoms of Tl, Pb, Bi and Po, the cohesive energy is too high.", "A label such as S1 counts that element's sites, in the structure's order.", "Our list of phases has no other structure of this formula, so none was compared.", "r²SCAN puts Cu's and Ag's filled d levels too high, so such a compound's gap is typically 0.6 to 1.1 eV too narrow, and can close."], "caution": "Some of these results are doubtful; see the notes after them.", "values": {"formation_energy_eV_per_atom": -0.959, "energy_above_hull_meV_per_atom": 23, "cohesive_energy_eV_per_atom": 4.44, "band_gap_eV": 0.63, "gap_is_direct": false, "least_direct_gap_eV": 0.8, "density_g_per_cm3": 6.21, "volume_Å3_per_atom": 22.14, "magnetic_order": "none", "formation_energy_with_spin_orbit_eV_per_atom": -0.907, "band_gap_with_spin_orbit_eV": 0.59, "least_direct_gap_with_spin_orbit_eV": 0.76, "dimensions_of_bonding": 3, "is_polar": false, "nearest_neighbours_Å": {"Cu–S": 2.31, "Hf–S": 2.54, "Bi–S": 2.77}, "neighbours": {"Bi": "6 S (4 at 2.77 and 2 at 2.79 Å) [BiS₆ octahedron, angles 85 to 95°]", "Cu": "4 S (2 at 2.31 and 2 at 2.41 Å) [CuS₄ tetrahedron, angles 98 to 112°]", "Hf": "6 S (2 at 2.54 and 4 at 2.59 Å) [HfS₆ octahedron, angles 87 to 93°]", "S1": "1 Cu at 2.41 Å, 2 Hf at 2.59 Å and 1 Bi at 2.79 Å", "S2": "1 Cu at 2.31 Å, 1 Hf at 2.54 Å and 2 Bi at 2.77 Å"}, "shortest_distances_of_other_pairs_Å": {"Hf–Hf": 3.75, "Bi–Bi": 3.8, "Bi–Hf": 3.81}, "lowest_mixture_of_other_formulas": [{"formula": "Cu4Hf7S16", "space_group": "R3m", "share_of_atoms": 0.551, "formation_energy_eV_per_atom": -1.464, "structure_is_by_analogy": true}, {"formula": "BiCuS2", "space_group": "Pnma", "share_of_atoms": 0.245, "formation_energy_eV_per_atom": -0.361, "structure_is_from": "the Materials Project"}, {"formula": "Bi2S3", "space_group": "Pnma", "share_of_atoms": 0.204, "formation_energy_eV_per_atom": -0.427, "structure_is_from": "the Materials Project"}], "energy_above_that_mixture_meV_per_atom": 23}, "structure": {"cell": {"a": 7.492, "b": 7.591, "c": 10.902}, "sites": [["Bi", "4a", 0, 0, 0], ["Cu", "4e", 0, 0.25, 0.6212], ["Hf", "4c", 0.25, 0.25, 0.25], ["S", "8h", 0, 0.0139, 0.2553], ["S", "8i", 0.2324, 0.25, 0.4825]], "relaxed_in": "r²SCAN", "before_relaxation": {"source": "a calculated one from the Alexandria database", "space_group": "Imma", "cell": {"a": 7.51, "b": 7.64, "c": 10.947}, "sites": [["Bi", "4a", 0, 0, 0], ["Cu", "4e", 0, 0.25, 0.6224], ["Hf", "4c", 0.25, 0.25, 0.25], ["S", "8h", 0, 0.0148, 0.2555], ["S", "8i", 0.2321, 0.25, 0.4819]]}}, "notes_on_the_results": {"notes": ["With a gap as narrow as this crystal's, r²SCAN can put the wrong valley lowest, as it does in Ge.", "Through its 6 S, Bi shares edges with 2 Bi and 4 Hf, and corners with 6 Cu. Through its 4 S, Cu shares corners with 6 Bi and 6 Hf. Through its 6 S, Hf shares edges with 4 Bi and 2 Hf, and corners with 6 Cu.", "The formation energy is relative to rhombohedral Bi, fcc Cu, hcp Hf and orthorhombic S₈.", "No moments survive from a start with parallel spins.", "The band gap is indirect, from the zone-boundary point k = (0, 0, 1) to Γ. The least direct gap lies at the zone-boundary point k = (0, 0, 1). Here k is in the reciprocal axes of the conventional cell.", "Spin–orbit coupling changes the gap by at most a third, and on average narrows the direct gaps by under a third of the least one, so the bands are taken not to be inverted by it."]}, "run_times": {"relaxation_and_ground_state": ["The learned potential PET-MAD, first guess at the structure, which DFT may not use (14 atoms): 12 s on 4 vCPUs (AMD EPYC).", "r²SCAN single point, 4 runs (14 atoms): from 10 s (48 k-points) to 17 s (128 k-points) on 4 vCPUs (AMD EPYC), summing to 59 s.", "r²SCAN relaxation (14 atoms, 72 k-points, 5 steps): 9 s on 16 vCPUs (AMD EPYC).", "r²SCAN single point with band energies (14 atoms, 72 k-points, bands at 93 k-points): 16 s on 16 vCPUs (AMD EPYC).", "r²SCAN single point with band energies, 2 runs (14 atoms, 72 k-points): 11 s (bands at 8 k-points) and 17 s (bands at 23 k-points) on 4 vCPUs (AMD EPYC).", "r²SCAN+SOC single point with band energies, 2 runs (14 atoms, 48 k-points): 18 s (bands at 9 k-points) and 23 s (with a search for the band edges over many further k-points) on 16 vCPUs (AMD EPYC).", "Together these used 24 vCPU-minutes."]}}